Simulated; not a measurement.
{"formula": "Ca3Al2P4", "space_group": "C2/c", "property": "refractive index and optical absorption", "method": {"name": "r²SCAN by independent particles, moved to HSE06's gap, without excitons, local fields, phonons or spin–orbit coupling", "program": "dft", "known_error": "In our tests on 54 crystals with direct gaps over 1.2 eV, it missed the refractive index measured below the gap by 3% on average, while Abbe numbers were about a quarter too high, and absorption near the edge was often only half the measured."}, "notes": ["The onsets share the error of HSE06's gap. In our tests on 150 semiconductors to which it gave 1 to 4 eV, HSE06 missed the measured gap by 0.3 eV on average, and was up to about 1 eV too narrow in ionic ones.", "The remaining notes are on the crystal's structure and ground state.", "The gap in r²SCAN is typically 20 to 30% too narrow, by our tests."], "caution": "Some of these results are doubtful; see the notes after them.", "values": {"refractive_index_at_long_wavelengths": 2.76, "electronic_permittivity": 7.64, "refractive_index_at_589_nm": 3.07, "refractive_index_at_589_nm_by_polarisation": {"at 39° from c": 2.97, "at 38° from a": 3.1, "along b": 3.15}, "birefringence_at_long_wavelengths": 0.13, "birefringence_at_589_nm": 0.184, "abbe_number": null, "onset_of_direct_absorption_at_1_per_μm_eV": 2.64, "onset_above_band_gap_eV": 0.71, "onset_of_direct_absorption_at_10_per_μm_eV": 2.92, "direct_absorption_at_589_nm_per_μm": 0.019, "efficiency_of_an_ideal_solar_cell_0.5_μm_thick_by_direct_absorption_percent": 8.6}, "structure": {"cell": {"a": 12.635, "b": 9.821, "c": 6.46, "beta": 90.41}, "sites": [["Ca", "4e", 0, 0.0986, 0.25], ["Ca", "8f", 0.1206, 0.3709, 0.972], ["Al", "8f", 0.2036, 0.124, 0.5891], ["P", "8f", 0.1137, 0.3282, 0.4763], ["P", "8f", 0.1558, 0.0859, 0.936]], "relaxed_in": "r²SCAN", "starting_structure": "a calculated one from the Materials Project"}, "ground_state": {"method": "r²SCAN", "program": "dft", "energy_above_hull_meV_per_atom": 0, "magnetic_order": "none"}, "notes_on_the_results": {"notes": ["Every transition is moved up by 0.37 eV, which makes the least direct gap 1.93 eV, as in HSE06. That is also its band gap.", "The transition across r²SCAN's least direct gap, at Γ, is forbidden or nearly so: its Kane energy 2|p|²/m is under 0.01 eV. The first transition at that point whose mean Kane energy is 1 eV or more lies 1.20 eV higher.", "Direct absorption that is under 1 per μm, but can still matter in a thick piece, begins at the least direct gap of 1.93 eV.", "Some polarisation reaches 1 per μm at 2.61 eV, and at 2.86 eV all of them do, a spread of 0.25 eV.", "Up to 9 eV, the mean ε₂, smoothed, has a peak of 14 at 4.9 eV.", "Light of 589 nm lies above the direct gap, so the index there is the real part of a complex one, which we haven't tested and which can change fast with the wavelength. The mean index rises by 0.3325 from 656 to 486 nm, for an Abbe number of 6.2, which doesn't count, since the crystal absorbs at or near those wavelengths.", "Sunlight (AM1.5G) offers 16.3 mA/cm² above the band gap of 1.93 eV, of which a film 500 nm thick on a mirror, with no reflection at its front, absorbs 5.8. With only the radiative loss of a perfect absorber with that gap, a film's efficiency would be 8.6%."]}, "run_times": {"this_property": ["HSE06 single point with band energies (18 atoms, 36 k-points, bands at 1 k-point): 87 s on 16 vCPUs (AMD EPYC).", "r²SCAN single point with independent-particle optics, 2 runs (18 atoms, 48 k-points): 13 s (1 k-point for the optics, 61 empty bands) and 14 min (105 empty bands) on 4 vCPUs.", "Together these used 80 vCPU-minutes."]}}